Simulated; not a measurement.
{"formula": "Fr2NaCrCl6", "space_group": "Fm-3m", "property": "effective masses", "method": {"name": "r²SCAN+U+rVV10 without spin–orbit coupling or phonons, as the bare bands' conductivity masses, averaged over each edge's carriers at 300 K", "program": "The DFT code and BoltzTraP2 26.3.1"}, "notes": ["The distance to the next band is the least at one k-point, among the states within 0.1 eV of the edge.", "The masses are averaged over magnetic domains.", "Spin–orbit coupling on its heavy atoms can change the masses markedly.", "The moments are held in their order, which a real crystal may have lost at 300 K. Another order, even of nearly the same energy, can halve or double a heavy mass.", "These masses can depend strongly on the U, and with the same U two codes differed by a quarter in one of our tests. Real carriers in such a crystal may hop as small polarons, which are left out.", "The remaining notes are on the crystal's structure and ground state.", "Nearly all the compounds of Fr from which the hull is built are copies of like elements' compounds, so a missing competing phase is likelier than usual.", "In our tests on five chlorides and bromides, the gap in r²SCAN with a U was up to 1.5 eV too narrow.", "r²SCAN+U+rVV10 can choose the wrong magnetic order, or give one to a crystal that really has none."], "caution": "Some of these results are doubtful; see the notes after them.", "values": {"electron_mass_mₑ": 1.9, "electron_density_of_states_mass_mₑ": 2.1, "effective_density_of_conduction_states_at_300_K_per_cm3": 7.5e+19, "distance_to_the_next_conduction_band_of_its_spin_eV": 0.16, "hole_mass_mₑ": 5.5, "hole_density_of_states_mass_mₑ": 12, "effective_density_of_valence_states_at_300_K_per_cm3": 1.1e+21, "distance_to_the_next_valence_band_of_its_spin_eV": 0.0}, "structure": {"cell": {"a": 10.304}, "sites": [["Fr", "8c", 0.25, 0.25, 0.25], ["Na", "4a", 0, 0, 0], ["Cr", "4b", 0.5, 0.5, 0.5], ["Cl", "24e", 0.2697, 0, 0]], "relaxed_in": "r²SCAN+U+rVV10 (U = 1 eV on Cr)", "starting_structure": "a guess, made by putting other elements into another crystal's structure, with its cell estimated from like compounds, by learned potentials and a fit to DFT's volumes"}, "ground_state": {"method": "r²SCAN+U+rVV10", "program": "dft", "energy_above_hull_meV_per_atom": 0, "magnetic_order": "antiferromagnetic"}, "notes_on_the_results": {"notes": ["The magnetic cell is twice as large as the crystal's primitive cell. That folds the bands, so the next band can be the same one, brought from another wavevector.", "The remaining notes are on the crystal's structure and ground state.", "The spins lie 7.3 Å or more apart and hardly couple, so they would be paramagnetic at all but the lowest temperatures."], "on_the_method": {"known_error": "We have no test on magnets or on bands as narrow as its holes', whose masses depend strongly on the functional and the U, and whose real carriers often hop as small polarons."}}, "run_times": {"this_property": ["r²SCAN+U+rVV10 single point with band energies, 5 runs (20 atoms, 108 k-points, spin-polarised): from 65 s (bands at 104 k-points) to 4.9 min (bands at 320 k-points) on 16 vCPUs (Intel Xeon), summing to 13 min.", "BoltzTraP2, band interpolation and Boltzmann transport (20 atoms, 32 bands, 338 irreducible k-points): 5 s on 4 vCPUs (AMD EPYC).", "Together these used 3.5 vCPU-hours."]}}